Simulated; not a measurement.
{"formula": "Sr2SmSbO6", "space_group": "P2_1/c", "property": "point defect", "of": {"defect": "N on O's site", "site": ["O", "4e", 0.2714, 0.6933, 0.0429]}, "method": {"name": "r²SCAN supercell at one k-point, searched from several starting structures in PBEsol, corrected for its size, and set against HSE06's band edges", "program": "VASP 6.6.1, with our DFT code for the band edges and the permittivity, and pydefect 0.10.1 for the correction", "known_error": "Twenty-four acceptors' levels were 0.26 eV from measured ones on average, and mostly too deep; formation energies were 0.5 eV off for Schottky and Frenkel pairs, nearly all in halides, and a like calculation of neutral oxygen vacancies was 0.8 eV off."}, "notes": ["The remaining notes are on the crystal's structure and ground state.", "Sm is calculated as trivalent, with its 4f electrons held in the core, so their moment and levels are left out. Its PAW file is pslibrary's, regenerated with an added f projector that was set by agreement with VASP.", "Sm's empty 4f level may really lie below the conduction band, and narrow the gap.", "The gap in r²SCAN is usually too narrow, unless a real 4f level lies inside it.", "The ground state's values with spin–orbit coupling are our DFT code's without it, plus the changes that VASP finds in r²SCAN, since our DFT code can't add it with our PAW files that hold 4f electrons in the core."], "caution": "Some of these results are doubtful; see the notes after them.", "values": {"host_band_gap_eV": 5.63, "stable_charges": [3, 2, 1, 0, -1], "transition_levels": [{"charges": "+3/+2", "above_valence_band_eV": 0.47, "below_conduction_band_eV": 5.16}, {"charges": "+2/+1", "above_valence_band_eV": 1.38, "below_conduction_band_eV": 4.25}, {"charges": "+1/0", "above_valence_band_eV": 1.5, "below_conduction_band_eV": 4.13}, {"charges": "0/-1", "above_valence_band_eV": 2.47, "below_conduction_band_eV": 3.16}], "formation_energy_with_fermi_level_at_valence_band_top_eV": {"+3": -0.17, "+2": 0.29, "+1": 1.68, "0": 3.17, "-1": 5.64}, "formation_energy_with_fermi_level_in_mid_gap_eV": 2.83, "growth_for_these_energies": {"favours_the_defect": "most", "chemical_potentials_from_elements_at_0_K_eV": {"N": -1.03, "O": -3.06}, "in_equilibrium_with": ["N₂ gas at 1000 K and 1 bar", "elemental Sb", "solid Sm₂O₃ from the Materials Project", "solid SrO from the Materials Project"]}, "unpaired_electrons": {"+3": 0, "+2": 1, "+1": 2, "0": 1, "-1": 0}, "capture_of_a_carrier": {"charge_before": 0, "captures": "electron", "zero_phonon_line_eV": 3.16, "relaxation_energy_eV": 1.09, "mean_phonon_energy_meV": 52, "huang_rhys_factor": 21.0, "classical_barrier_to_nonradiative_capture_eV": 0.98, "emission_peak_if_radiative_eV": 2.07, "emission_width_at_300_K_eV": 0.64}}, "structure": {"cell": {"a": 5.859, "b": 5.948, "c": 10.159, "beta": 124.89}, "sites": [["Sr", "4e", 0.2602, 0.0388, 0.7503], ["Sm", "2a", 0, 0, 0], ["Sb", "2d", 0.5, 0, 0.5], ["O", "4e", 0.1845, 0.0268, 0.2691], ["O", "4e", 0.2714, 0.6933, 0.0429], ["O", "4e", 0.3582, 0.2276, 0.0473]], "relaxed_in": "r²SCAN", "starting_structure": "a calculated one from the Materials Project"}, "ground_state": {"method": "r²SCAN", "program": "our DFT code", "energy_above_hull_meV_per_atom": 0, "magnetic_order_without_4f_moments": "none"}, "notes_on_the_results": {"notes": ["Charges from +3 to −1 were calculated, in a supercell of 80 atoms whose images lie 11.7 Å apart. There, at one mean-value k-point, away from Γ, VASP relaxed 19 defect structures with PBEsol, and then, with r²SCAN, the best at each charge that the defect held. A relaxation stops, often at its first step in the second functional, once it is predicted to gain under 4 meV more in the first or 8 meV in the second, and that gain is counted. One that runs out of steps may have up to 50 meV left. The size correction (after Kumagai and Oba) uses a static permittivity of 15.8 to 18.6 by axis. Of three sites it is on the one that is lowest at a charge of −1, by 0.00 and 0.03 eV in PBEsol. Its other charges were started only there, and on another site its levels may differ.", "Aligned by the mean electrostatic potential, HSE06's valence-band top lies 0.80 eV below r²SCAN's, and its conduction-band bottom 0.21 eV above r²SCAN's, whose gap is 4.61 eV with the supercell's settings. These values leave out spin–orbit coupling, which hardly changes the ground state's gap. The 4f electrons of Sm are held in the core, so any band edge, level or trapping that they would bring is left out. Unless it is said below, a deep level stays put while those edges move, so its depth changes by that edge's shift.", "At a charge of −1, it has 1 Sb at 1.97 Å, 1 Sm at 2.23 Å and 3 Sr at 2.57 to 2.85 Å, where O had 1 Sb at 1.99 Å, 1 Sm at 2.29 Å and 3 Sr at 2.55 to 2.97 Å. At a charge of 0, with one unpaired electron and 79% of the atoms' spin on one N, it has 1 Sb at 2.04 Å, 1 Sm at 2.37 Å and 3 Sr at 2.63 to 2.97 Å, where O had 1 Sb at 1.99 Å, 1 Sm at 2.29 Å and 3 Sr at 2.55 to 2.97 Å. At a charge of +1, with two unpaired electrons and 75% of the atoms' spin on one N, it has 1 Sb at 2.09 Å, 1 Sm at 2.50 Å and 3 Sr at 2.76 to 3.03 Å, where O had 1 Sb at 1.99 Å, 1 Sm at 2.29 Å and 3 Sr at 2.55 to 2.97 Å. At a charge of +2, with one unpaired electron and 63% of the atoms' spin on one N, it has 1 O at 1.40 Å, 1 Sb at 2.07 Å and 2 Sr at 2.69 Å, where O had 1 Sb at 1.99 Å, 1 Sm at 2.29 Å and 2 Sr at 2.55 to 2.81 Å (of which 1 Sm is now 2.75 Å away), and lies 0.8 Å off the site, and one O atom has moved 0.9 Å towards the defect's site. At a charge of +3, it has 1 O at 1.28 Å, 1 Sb at 2.09 Å and 1 Sr at 2.62 Å, where O had 1 Sb at 1.99 Å, 1 Sm at 2.29 Å and 2 Sr at 2.55 to 2.81 Å (of which 1 Sr is now 3.05 Å away and 1 Sm is now 2.90 Å away), and lies 1.0 Å off the site, and one O atom has moved 1.1 Å towards the defect's site.", "At a charge of 0 the defect can capture an electron from the conduction-band bottom, which frees 3.16 eV. The atoms then move, by 2.6 amu^½ Å in mass-weighted distance, and give 1.09 eV to phonons, so the emission peaks at 2.07 eV. Of that relaxation, 0.38 eV is the correction for the cell's size, mostly for the ions' polarisation beyond it. The motion and its forces are only those within the cell. By the forces that set off that motion, the phonons' mean energy is 52 meV, and so the Huang–Rhys factor is 21. That makes the band 0.56 eV wide at half its height in the cold, and 0.64 eV at 300 K. The two states' parabolas cross 0.98 eV up, which is the classical barrier to capture without light. Any error in HSE06's gap passes into these energies. Stiff modes rule the phonons' mean energy, so the Huang–Rhys factor is a lower bound. The electron is taken from its band's edge, though by this method it first traps itself in this crystal, by 0.70 eV, which would lower the zero-phonon line by as much. In our tests in GaN, this method's emission peaks were 0.15 to 0.9 eV too low.", "N₂ and O₂ are taken as no richer than at 1000 K and 1 bar, and all else is at 0 K. With the Fermi level less than 0.06 eV above the valence-band top its energy is below zero, so it would form until it had pushed the Fermi level back.", "The level (+3/+2) lies inside r²SCAN's own valence band, and would leave the gap if it moved with that edge to HSE06's. By this method, the last hole at a charge of +3 is bound hardly more deeply, if at all, than one that traps itself in the perfect crystal, which gains 0.67 eV with its self-interaction avoided. So it may belong or pass to the host, and that charge may not be stable. The charge +1 is stable by only 0.06 eV, which is within this method's error, so it may not be stable at all. Each charge's spin was chosen at a k-point that splits degenerate levels, and in PBEsol unless another came close there, so a higher one may be the true one. Only the nearest neighbours are listed, so longer bonds may be left out. HSE06 often makes so wide a gap too narrow, by a few tenths of an eV or, in the widest, by over 2 eV, so levels may lie further from one edge or both than is given, and one just inside the true gap may be missed. The edges' error also passes into the formation energies of charged states, and of those with a shallow or localised carrier.", "The remaining notes are on the crystal's structure and ground state.", "Learned potentials relaxed some other structures of this formula and put them higher, and DFT didn't calculate them, so one may still be lower."]}, "run_times": {"this_property": ["Our DFT code, r²SCAN single point (20 atoms, 36 k-points): 9 s on 4 vCPUs (Intel Xeon).", "Our DFT code, HSE06 single point with band energies (20 atoms, 24 k-points, bands at 3 k-points): 2.2 min on 16 vCPUs (Intel Xeon).", "Our DFT code, r²SCAN single point with band energies (20 atoms, 64 k-points, bands at 4 k-points): 31 s on 4 vCPUs (Intel Xeon).", "Our DFT code, r²SCAN DFPT Γ-point phonons, permittivity and Born charges with their ground state (20 atoms, 36 k-points, 144-point k-mesh for the field's response in a reduced basis): 7.5 min on 16 vCPUs (AMD EPYC).", "pydefect, finite-size charge corrections, 23 runs: 1 to 4 s each on 4 vCPUs, summing to 51 s.", "Its runs, timed or not, include those on the perfect crystal, and any on an element, but not those behind its hull of competing phases."]}}